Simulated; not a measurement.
{"material": "amorphous SiO₂/largely crystalline HfO₂ with an oxide layer of 50% Be and 50% Ti", "family": "dipole layers between amorphous silica and largely crystalline hafnia", "design": {"dopant": "Ti", "codopant": "Be", "share": 50}, "added_cations_1e14_per_cm2": {"Be": 3.63, "Ti": 3.63}, "method": "Learned potentials made this structure. NEP89 quenched the two films, and PET-MAD relaxed them, and then, with every mass set to 25 u, melted the middle of the stack at 5000 K, held it at 3200 K for 4.5 ps, cooled it to 1400 K in 9 ps and then to 100 K, and relaxed it. r²SCAN at 500 eV (PAW, Γ point, dipole correction) then relaxed it for up to 12 steps, towards 0.12 eV/Å. Atoms tagged 0 stayed where the potentials put them, and those tagged 2 moved as one body. The undoped stacks' and crystalline oxides' values were calculated beforehand in the DFT code, with the same PAW files. A threshold shift is the vacuum step of a blank, which is the same stack with a layer of HfO₂, less this stack's.", "check_against_measurements": "This method missed its check: for six elements, differences between mean shifts were 0.32 V off, where 0.25 was allowed and predicting no change gives 0.44. That supports a large change's direction, and not its size. The other quantities are unchecked. No measured shift was compared for Be. Measured with Ti alone, in other stacks: about +0.25 V for 1 nm of its oxide (Maeng et al., Applied Physics Letters 96, 082905, 2010).", "limits": "There is no silicon channel, gate metal or fixed charge, and the layer was put at the interface by hand. The potentials have no explicit long-range electrostatics. PET-MAD's energies favour large dipoles more than r²SCAN's do, so it probably exaggerates differences between layers. The slab's free faces can set its gap. The melt's height is fixed by an assumed volume for each oxide, which the added thickness mostly repeats.", "note": "This is one small glass. Its step scatters from glass to glass by 0.6 to 1.2 V, depending on the layer, so only the mean of many is a prediction. A state's shares are as the DFT code divides it among the atoms, and another division would give other shares.", "zero_of_the_shifts": "The blank only adds HfO₂ to HfO₂, which should shift nothing, yet its vacuum step lies 0.26 ± 0.05 V from that of the stack with no layer, for an unknown cause. So the zero of these shifts is unsure by about that much, and those from the blank were mostly more negative than the measured ones.", "threshold_shift_of_all_cells_V": {"mean": 0.081, "standard_error": 0.068, "cells": 128, "mean_from_the_stack_with_no_layer": 0.345}, "r2SCAN": {"vacuum_step_hafnia_less_silica_eV": -1.731, "slab_gap_eV": 3.338, "highest_filled_state_shares": {"Si": 0.03, "O": 0.94, "Hf": 0.01, "Ti": 0.01, "Be": 0.02}, "lowest_empty_state_shares": {"Si": 0.0, "O": 0.2, "Hf": 0.05, "Ti": 0.74, "Be": 0.0}, "threshold_shift_V": -0.411, "largest_force_left_eV_per_angstrom": 0.086, "dopants": {"Be": {"effective_coordination_number": 3.0, "oxygen_bond_angstrom": 1.555, "share_of_its_oxygens_on_Si": 0.42, "share_of_its_oxygens_on_Hf": 0.5}, "Ti": {"effective_coordination_number": 4.23, "oxygen_bond_angstrom": 1.86, "share_of_its_oxygens_on_Si": 0.2, "share_of_its_oxygens_on_Hf": 0.75}}, "Si_O_Si_bridges": 43, "oxygens_on_one_Si": 10, "O_O_bonds": 0}, "structure_from_the_learned_potentials": {"cell_angstrom": [10.5, 10.5, 28.0], "elements": "Si Si O O O Si O Si Si O O Si O O Si O O O O O O Si O O Si Si Si Si O O O Si O O O O Si O Si O O O O O Si O O O Si O O Si O Si O O Si O O O Si O Si O O O O O Si O Si O Hf O Hf O O O O O O O O O Hf Hf Hf Hf O O O O O O O Hf Hf Hf O O O O O Hf Hf O O O O Hf O Hf O O O Hf O Hf Hf O Hf O O Hf O O O O Hf Hf Hf O Hf O O O O O Hf O Hf O O O O O O O Ti Ti O O O Ti O Be O Ti Be Be O Be O O", "tags": "11010011101110000100101101000010011000100000001101111100010111110011101111111111112121212122211211222122222122221212212212121221212111212111122211111111111111111111", "positions_angstrom": [[7.578, 7.622, 15.148], [5.738, 7.545, 9.384], [6.332, 1.3, 5.065], [3.258, 5.049, 11.726], [5.314, 8.679, 8.273], [4.929, 1.329, 5.919], [4.035, 0.444, 12.281], [7.288, 4.072, 10.307], [1.868, 8.023, 12.061], [9.841, 3.925, 6.792], [5.624, 4.187, 10.304], [9.463, 7.79, 12.875], [0.913, 3.853, 11.267], [1.359, 10.039, 5.312], [8.41, 9.022, 7.26], [3.289, 8.158, 5.492], [5.456, 6.79, 6.289], [7.588, 2.672, 11.031], [3.045, 9.826, 7.505], [9.927, 9.384, 6.83], [4.439, 6.666, 9.873], [8.284, 3.799, 7.254], [2.138, 1.514, 10.591], [3.191, 7.536, 12.808], [10.483, 0.13, 5.957], [7.82, 5.334, 13.088], [7.74, 1.018, 5.84], [6.879, 6.454, 6.983], [4.402, 2.863, 5.999], [0.426, 1.409, 6.827], [10.07, 1.612, 10.995], [3.821, 6.833, 6.271], [3.861, 0.31, 5.229], [5.35, 5.561, 12.637], [5.768, 0.103, 18.908], [8.003, 7.577, 6.654], [0.567, 2.962, 7.219], [3.082, 6.84, 7.75], [0.796, 2.451, 10.38], [7.867, 2.301, 6.826], [8.279, 9.181, 8.852], [9.19, 0.723, 5.086], [6.716, 6.516, 8.602], [3.444, 5.372, 5.645], [4.472, 10.071, 8.278], [1.948, 3.514, 6.644], [6.485, 1.399, 13.437], [4.106, 10.442, 9.79], [2.856, 9.693, 5.875], [8.367, 7.464, 16.624], [7.783, 10.484, 11.17], [3.446, 5.798, 8.877], [6.557, 8.221, 10.591], [4.843, 1.537, 13.213], [8.104, 3.951, 8.846], [0.556, 2.949, 8.837], [3.469, 4.04, 6.594], [9.112, 8.35, 11.396], [7.447, 10.14, 6.622], [9.217, 6.219, 12.928], [4.83, 4.33, 11.728], [2.106, 9.401, 11.251], [1.754, 5.194, 11.037], [7.821, 3.872, 13.735], [3.98, 4.497, 8.1], [5.157, 0.792, 7.453], [2.062, 5.292, 9.473], [6.144, 0.851, 16.072], [3.072, 0.234, 11.007], [7.414, 4.981, 6.558], [7.966, 9.065, 10.467], [7.682, 5.21, 11.402], [4.059, 6.579, 18.855], [7.165, 6.308, 14.316], [7.783, 6.906, 18.661], [2.304, 5.39, 18.993], [0.504, 7.974, 17.4], [5.932, 3.299, 15.79], [1.095, 2.425, 17.127], [1.232, 3.009, 14.456], [8.69, 8.43, 14.185], [2.198, 7.867, 15.419], [2.405, 9.578, 22.926], [7.282, 5.025, 17.757], [2.403, 2.894, 21.4], [0.151, 1.551, 15.348], [5.902, 8.143, 21.406], [0.576, 6.536, 18.795], [4.153, 6.74, 20.92], [9.31, 5.548, 19.076], [9.405, 9.574, 22.931], [7.653, 9.262, 21.113], [2.402, 1.518, 22.873], [5.902, 7.508, 19.163], [4.054, 10.072, 17.16], [4.155, 0.229, 22.498], [2.619, 3.906, 17.658], [7.571, 1.017, 18.838], [2.404, 6.768, 22.876], [0.654, 9.261, 21.11], [0.656, 6.74, 20.919], [9.587, 0.191, 18.728], [0.653, 4.011, 21.108], [5.903, 2.895, 21.401], [7.654, 0.227, 22.499], [2.401, 4.326, 22.927], [7.652, 6.742, 20.92], [2.451, 2.614, 19.318], [4.152, 1.49, 20.917], [7.654, 5.478, 22.499], [0.656, 1.49, 20.915], [9.404, 2.894, 21.4], [9.554, 2.721, 19.256], [5.905, 4.323, 22.93], [5.919, 2.622, 19.242], [4.153, 5.478, 22.501], [7.655, 1.49, 20.916], [7.616, 2.201, 14.99], [0.654, 5.477, 22.498], [9.404, 6.765, 22.873], [9.495, 9.424, 17.136], [4.154, 4.012, 21.112], [2.423, 7.92, 19.201], [9.404, 8.144, 21.404], [2.245, 0.036, 18.814], [4.157, 9.264, 21.109], [9.404, 1.514, 22.869], [9.347, 8.03, 19.257], [2.405, 8.144, 21.403], [4.038, 1.064, 18.79], [0.654, 0.229, 22.496], [1.22, 6.693, 11.352], [0.744, 1.344, 18.805], [7.68, 2.469, 17.426], [5.903, 9.572, 22.935], [4.559, 4.796, 18.047], [9.404, 4.324, 22.928], [0.588, 8.248, 13.183], [2.335, 8.967, 17.24], [0.69, 5.954, 14.402], [9.128, 3.979, 17.756], [5.905, 1.512, 22.868], [7.654, 4.012, 21.11], [5.901, 6.763, 22.876], [6.291, 8.525, 15.551], [3.782, 7.351, 17.07], [9.521, 3.332, 15.798], [4.098, 2.39, 17.25], [5.887, 9.797, 16.841], [5.98, 3.647, 17.581], [4.628, 2.91, 12.363], [7.56, 9.644, 17.774], [2.633, 5.076, 15.961], [8.506, 1.464, 11.941], [8.941, 0.602, 15.995], [2.975, 6.629, 15.96], [4.085, 1.597, 14.609], [0.811, 4.507, 15.334], [4.037, 6.336, 12.531], [1.169, 7.381, 14.464], [9.252, 1.506, 13.693], [4.855, 2.001, 15.836], [0.446, 4.961, 17.285], [0.853, 10.338, 16.422]]}, "structure_after_r2SCAN": {"cell_angstrom": [10.5, 10.5, 28.0], "elements": "Si Si O O O Si O Si Si O O Si O O Si O O O O O O Si O O Si Si Si Si O O O Si O O O O Si O Si O O O O O Si O O O Si O O Si O Si O O Si O O O Si O Si O O O O O Si O Si O Hf O Hf O O O O O O O O O Hf Hf Hf Hf O O O O O O O Hf Hf Hf O O O O O Hf Hf O O O O Hf O Hf O O O Hf O Hf Hf O Hf O O Hf O O O O Hf Hf Hf O Hf O O O O O Hf O Hf O O O O O O O Ti Ti O O O Ti O Be O Ti Be Be O Be O O", "tags": "11010011101110000100101101000010011000100000001101111100010111110011101111111111112121212122211211222122222122221212212212121221212111212111122211111111111111111111", "positions_angstrom": [[7.671, 7.602, 15.017], [5.732, 7.539, 9.38], [6.332, 1.3, 5.065], [3.258, 5.0, 11.682], [5.314, 8.679, 8.273], [4.929, 1.329, 5.919], [4.05, 0.393, 12.262], [7.27, 4.037, 10.277], [1.922, 8.008, 11.971], [9.841, 3.925, 6.792], [5.616, 4.178, 10.274], [9.537, 7.746, 12.758], [0.889, 3.838, 11.256], [1.359, 10.039, 5.312], [8.41, 9.022, 7.26], [3.289, 8.158, 5.492], [5.456, 6.79, 6.289], [7.546, 2.622, 10.972], [3.045, 9.826, 7.505], [9.927, 9.384, 6.83], [4.43, 6.662, 9.873], [8.284, 3.799, 7.254], [2.141, 1.521, 10.602], [3.251, 7.53, 12.699], [10.483, 0.13, 5.957], [7.93, 5.29, 13.011], [7.74, 1.018, 5.84], [6.879, 6.454, 6.983], [4.402, 2.863, 5.999], [0.426, 1.409, 6.827], [10.051, 1.582, 10.919], [3.821, 6.833, 6.271], [3.861, 0.31, 5.229], [5.336, 5.509, 12.627], [5.892, 0.089, 18.765], [8.003, 7.577, 6.654], [0.567, 2.962, 7.219], [3.082, 6.84, 7.75], [0.791, 2.437, 10.367], [7.867, 2.301, 6.826], [8.279, 9.181, 8.852], [9.19, 0.723, 5.086], [6.716, 6.516, 8.602], [3.444, 5.372, 5.645], [4.472, 10.071, 8.278], [1.948, 3.514, 6.644], [6.55, 1.365, 13.356], [4.123, 10.475, 9.778], [2.856, 9.693, 5.875], [8.487, 7.442, 16.469], [7.786, 10.42, 11.182], [3.442, 5.795, 8.872], [6.567, 8.182, 10.596], [4.902, 1.488, 13.15], [8.104, 3.951, 8.846], [0.556, 2.949, 8.837], [3.469, 4.04, 6.594], [9.173, 8.295, 11.286], [7.447, 10.14, 6.622], [9.321, 6.17, 12.816], [4.831, 4.289, 11.706], [2.117, 9.4, 11.183], [1.754, 5.158, 11.002], [7.94, 3.826, 13.643], [3.98, 4.497, 8.1], [5.157, 0.792, 7.453], [2.059, 5.253, 9.441], [6.263, 0.842, 15.99], [3.082, 0.239, 10.985], [7.414, 4.981, 6.558], [7.972, 9.022, 10.447], [7.691, 5.178, 11.357], [4.196, 6.58, 18.666], [7.268, 6.265, 14.218], [7.908, 6.889, 18.497], [2.45, 5.382, 18.833], [0.635, 7.95, 17.229], [6.031, 3.281, 15.636], [1.249, 2.409, 16.935], [1.337, 2.961, 14.25], [8.756, 8.411, 14.043], [2.302, 7.822, 15.255], [2.539, 9.575, 22.737], [7.409, 5.029, 17.593], [2.537, 2.891, 21.212], [0.277, 1.515, 15.179], [6.036, 8.14, 21.217], [0.716, 6.512, 18.617], [4.287, 6.736, 20.731], [9.447, 5.542, 18.908], [9.538, 9.571, 22.742], [7.786, 9.258, 20.924], [2.536, 1.515, 22.684], [6.032, 7.507, 18.983], [4.17, 10.059, 17.024], [4.289, 0.226, 22.309], [2.766, 3.905, 17.497], [7.7, 1.011, 18.645], [2.537, 6.765, 22.687], [0.787, 9.258, 20.921], [0.79, 6.737, 20.73], [9.712, 0.189, 18.57], [0.787, 4.008, 20.919], [6.037, 2.892, 21.212], [7.788, 0.224, 22.31], [2.535, 4.323, 22.738], [7.785, 6.738, 20.731], [2.572, 2.602, 19.14], [4.286, 1.487, 20.728], [7.788, 5.475, 22.31], [0.79, 1.486, 20.726], [9.537, 2.891, 21.211], [9.683, 2.722, 19.065], [6.038, 4.32, 22.741], [6.082, 2.619, 19.066], [4.287, 5.475, 22.312], [7.788, 1.487, 20.727], [7.729, 2.156, 14.893], [0.788, 5.474, 22.309], [9.538, 6.762, 22.684], [9.62, 9.396, 16.997], [4.288, 4.009, 20.923], [2.565, 7.914, 19.012], [9.537, 8.141, 21.216], [2.348, 0.021, 18.643], [4.29, 9.261, 20.92], [9.537, 1.511, 22.68], [9.473, 8.026, 19.064], [2.538, 8.141, 21.214], [4.147, 1.03, 18.629], [0.788, 0.226, 22.308], [1.256, 6.68, 11.284], [0.869, 1.342, 18.62], [7.815, 2.484, 17.234], [6.037, 9.569, 22.746], [4.692, 4.797, 17.881], [9.538, 4.321, 22.739], [0.645, 8.217, 13.1], [2.464, 8.942, 17.054], [0.798, 5.893, 14.254], [9.259, 3.987, 17.583], [6.038, 1.509, 22.679], [7.788, 4.009, 20.922], [6.034, 6.76, 22.686], [6.395, 8.514, 15.412], [3.926, 7.333, 16.875], [9.678, 3.31, 15.648], [4.239, 2.38, 17.124], [5.998, 9.766, 16.718], [6.107, 3.648, 17.419], [4.655, 2.851, 12.3], [7.682, 9.625, 17.62], [2.776, 5.046, 15.788], [8.498, 1.427, 11.879], [9.065, 0.594, 15.886], [3.108, 6.598, 15.781], [4.166, 1.554, 14.554], [0.941, 4.439, 15.175], [4.058, 6.304, 12.458], [1.249, 7.325, 14.345], [9.323, 1.475, 13.587], [4.984, 1.977, 15.732], [0.593, 4.936, 17.134], [0.973, 10.305, 16.252]]}, "run_times": ["melt and quench of 2 cells with the learned potential PET-MAD, 64 runs (164 atoms): 2,217 to 6,527 s each on 4 vCPUs (AMD EPYC, Intel Xeon).", "r²SCAN relaxation, 128 runs (164 atoms): 104 to 839 s each on 16 vCPUs (AMD EPYC, Intel Xeon).", "HSE06 single point, 4 runs (164 atoms): 380 to 562 s each on 16 vCPUs (AMD EPYC)."]}